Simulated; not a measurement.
{"formula": "Ni3Al7", "space_group": "Im-3m", "property": "relaxed structure and formation energy", "method": {"name": "r²SCAN", "program": "dft", "known_error": "On alloys and other crystals with few anions or none in our tests, it missed measured formation enthalpies by 0.05 eV per atom and volumes by 1.5% on average. Its competing phases and elements may have used any of our builds. Put on one zero, their energies agreed within 0.13 meV per atom in nine of ten, but about one magnetic run in fifty ended in another state."}, "notes": ["A learned potential took the relaxation's first steps, and DFT finished it. No distortion of lower symmetry was looked for, except any that an order of spins or orbitals brings, so the crystal may be unstable against one.", "The hull is built from a list of measured and predicted phases of these elements, in the same method. Most of those were relaxed by a learned potential and then loosely by DFT, which in a few left the potential's cell as it was.", "In our tests the cohesive energies of 22 transition metals missed by 0.4 eV per atom on average, and a compound carries its elements' errors in proportion.", "The states at the Fermi level are averaged over about 0.1 eV.", "A label such as Al1 counts that element's sites, in the structure's order.", "The formation energy is relative to ferromagnetic fcc Ni and fcc Al.", "Our list of phases has no other structure of this formula, so none was compared."], "structure": {"cell": {"a": 8.31}, "sites": [["Ni", "12e", 0.3488, 0, 0], ["Al", "12d", 0.25, 0, 0.5], ["Al", "16f", 0.1598, 0.1598, 0.1598]], "relaxed_in": "r²SCAN", "before_relaxation": {"source": "a calculated one from the Alexandria database", "space_group": "Im-3m", "cell": {"a": 8.388}, "sites": [["Ni", "12e", 0.3483, 0, 0], ["Al", "12d", 0.25, 0, 0.5], ["Al", "16f", 0.1598, 0.1598, 0.1598]]}}, "values": {"formation_energy_eV_per_atom": -0.454, "energy_above_hull_meV_per_atom": 34, "cohesive_energy_eV_per_atom": 4.36, "band_gap_eV": 0.0, "states_at_fermi_level_per_eV_per_atom": 0.26, "unenhanced_sommerfeld_coefficient_mJ_per_K2_per_mol_of_atoms": 0.6, "density_g_per_cm3": 4.22, "volume_Å3_per_atom": 14.35, "magnetic_order": "none", "dimensions_of_bonding": 3, "is_polar": false, "nearest_neighbours_Å": {"Ni–Al": 2.43}, "neighbours": {"Ni": "8 Al (4 at 2.43 and 4 at 2.45 Å) and 1 Ni at 2.51 Å", "Al1": "4 Ni at 2.43 Å and 4 Al at 2.94 Å", "Al2": "3 Ni at 2.45 Å and 4 Al (1 at 2.60 and 3 at 2.66 Å)"}, "lowest_mixture_of_other_formulas": [{"formula": "NiAl3", "space_group": "Pnma", "share_of_atoms": 0.667, "formation_energy_eV_per_atom": -0.412, "structure_is_from": "the Materials Project"}, {"formula": "Ni2Al3", "space_group": "P-3m1", "share_of_atoms": 0.333, "formation_energy_eV_per_atom": -0.64, "structure_is_from": "the Materials Project"}], "energy_above_that_mixture_meV_per_atom": 34}, "notes_on_the_results": {"notes": ["The relaxed crystal is itself among the listed phases, one built by analogy with a form of Ni₃Ga₇.", "No lower state came from starting with parallel spins."]}, "run_times": {"relaxation_and_ground_state": ["The learned potential PET-OMat, first guess at the structure, which DFT may not use (20 atoms): 8 s on 4 vCPUs (Intel Xeon).", "r²SCAN single point, 5 runs (20 atoms): from 7 s (5×5×5 k-mesh, light settings) to 16 s (5×5×5 k-mesh, spin-polarised, light settings) on 4 vCPUs, summing to 59 s.", "r²SCAN relaxation (20 atoms, 5×5×5 k-mesh, 5 steps): 13 s on 4 vCPUs (Intel Xeon 6975P-C).", "r²SCAN single point with band energies (20 atoms, 6×6×6 k-mesh, bands at 47 k-points): 14 s on 4 vCPUs (AMD EPYC 9R45).", "Together these used 6.3 vCPU-minutes."]}}